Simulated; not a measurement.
{"formula": "Y6Cu5Zn", "space_group": "Cmmm", "property": "optical response and colour of a metal", "method": {"name": "r²SCAN", "program": "dft", "known_error": "In our tests on 21 metals, its reflectance near 633 nm missed the measured one by 4 percentage points in the median, but by 19 to 28 in copper, TiN and AuAl₂, and in an earlier test by 38 in VN."}, "notes": ["The spectrum is that of independent particles, without local fields or spin–orbit coupling. The free electrons' damping isn't calculated, but taken as 0.1 eV. The transitions between bands are smeared by 0.1 eV, and their lifetimes, which would smooth peaks and dips, are left out.", "A reflectance is a flat surface's at normal incidence, and the colour is that of its mirror reflection in daylight. They and ε are means over polarisations. The film is free-standing and has that mean ε, and the sunlight is AM1.5G. The sphere is far smaller than the wavelength, and a value for a range is a mean over photon energy. The dip is the lowest clear local minimum from 390 to 750 nm, and its place is only rough.", "r²SCAN puts the filled d bands of Cu too high, so any transitions from them begin too low, in a true metal by some tenths of an eV.", "The lowest plasmon is taken as the first energy at which ε₁ rises through zero with an ε₂ under 2, or under 5 if that zero is sharp. The strongest peak of energy loss can lie far higher. Over 8 eV ε₁ often grazes zero, so the plasmon can be many eV wide, and another zero could have counted. Its energy hasn't been tested against measurement."], "structure": {"cell": {"a": 4.922, "b": 14.76, "c": 6.956}, "sites": [["Y", "4k", 0, 0, 0.2452], ["Y", "8n", 0, 0.3314, 0.2481], ["Cu", "2b", 0.5, 0, 0], ["Cu", "4i", 0, 0.1665, 0], ["Cu", "4j", 0, 0.162, 0.5], ["Zn", "2c", 0.5, 0, 0.5]], "relaxed_in": "r²SCAN", "starting_structure": "a calculated one from the Alexandria database"}, "values": {"unscreened_plasma_energy_of_free_electrons_eV": 4.34, "least_unscreened_plasma_energy_over_polarisations_eV": 4.21, "polarisation_of_plasmon_and_onset": "none, as they are those of the mean ε", "lowest_plasmon_eV": 12.12, "interband_onset_eV": null, "reflectance_percent": {"450 nm": 36, "550 nm": 38, "633 nm": 45, "650 nm": 49}, "permittivity_at_633_nm": {"ε1": -2.4, "ε2": 7.0}, "dip_in_reflectance": {"wavelength_nm": 400, "reflectance_percent": 31}, "interband_ε2": {"0.5 eV": 53, "0.75 eV": 52, "1 eV": 33, "1.25 eV": 15, "1.5 eV": 8.5, "2 eV": 6.9, "3 eV": 6.9, "5 eV": 7.9}, "plasmonic_quality_−ε1/ε2_at_633_nm": 0.34, "colour_CIELAB": {"L*": 69, "a*": 2, "b*": 4, "C*": 4}, "sunlight_absorbed_by_an_opaque_piece_percent": 40, "daylight_through_a_10_nm_film_percent": 47, "width_of_hyperbolic_range_eV": 0.0, "absorption_of_a_small_sphere_in_water_um2_per_um3": {"400 to 700 nm": 28, "700 to 1350 nm": 7.2}, "mean_interband_ε2_from_800_to_2500_nm": 32}, "ground_state": {"method": "r²SCAN", "program": "dft", "energy_above_hull_meV_per_atom": 19, "magnetic_order": "none"}, "notes_on_the_results": {"notes": ["The free electrons' plasma energy is 4.34 eV (4.4 along a, 4.4 along b and 4.2 along c). The mean ε₁ first rises through zero at 2.18 eV, but with an ε₂ of 7.9 that is too damped to count as a plasmon. The lowest zero that is sharp, or has little loss, is the plasmon at 12.12 eV.", "Up to 8 eV, the mean ε₂ of the transitions between bands has local peaks of 8.9 at 2.4 eV and 11 at 3.9 eV. It is already over 1 at 0.3 eV, the lowest energy that is looked at, so no onset is given. A clear window, in which it stays under 1 just above the plasmon, is looked for only where the plasmon lies under 5 eV.", "Between 0.5 and 5 eV, a small sphere of it in water absorbs with its most prominent peak at 1.90 eV, where its cross-section for each volume is 30 μm² per μm³ and ε is −3.2 + 6.8i for the polarisation that absorbs most. By 5 eV that cross-section has risen further, to 68. The sphere's plasmon needs ε₁ near −3.5 and a small ε₂.", "From 2.44 eV to 2.51 eV, ε₁ is negative for one polarisation and positive for another. But to count as hyperbolic it has to be larger in size than ε₂ in both, and no such range is 0.05 eV wide. Within that stretch it comes nearest at 2.47 eV, where ε is −0.10 + 8.8i along a, −0.03 + 8.7i along b and 0.09 + 9.1i along c."]}, "run_times": {"this_property": ["r²SCAN single point with independent-particle optics (12 atoms, 270 k-points, 135-point k-mesh for the optics, 191 bands, k·p interpolation between the k-points): 2.4 min on 4 vCPUs (AMD EPYC)."]}}